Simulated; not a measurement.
{"formula": "(H3O)SO3Cl", "space_group": "Pnma", "property": "band gap", "method": {"name": "HSE06, without phonons or spin–orbit coupling, but for the values that name the coupling", "program": "dft", "known_error": "In our tests on crystals of molecules or rare-gas atoms, HSE06's gap was 2 to 4.6 eV narrower than our G₀W₀'s and 3.8 narrower than one measured band gap, though 0.3 above one edge of absorption."}, "values": {"band_gap_eV": 6.4, "gap_type": "direct", "valence_top_at": "Γ", "conduction_bottom_at": "Γ", "least_direct_gap_eV": 6.4, "band_gap_with_spin_orbit_eV": 6.39}, "structure": {"cell": {"a": 8.559, "b": 6.277, "c": 8.076}, "sites": [["H", "4c", 0.2368, 0.25, 0.0332], ["H", "8d", 0.1118, 0.12, 0.1545], ["S", "4c", 0.4777, 0.25, 0.78], ["Cl", "4c", 0.1382, 0.25, 0.5287], ["O", "4c", 0.1808, 0.25, 0.142], ["O", "4c", 0.3283, 0.25, 0.8628], ["O", "8d", -0.0119, 0.5571, 0.1873]], "relaxed_in": "r²SCAN+rVV10", "starting_structure": "a guess, made by putting other elements into another crystal's structure, and relaxing or resizing it with learned potentials"}, "ground_state": {"method": "r²SCAN+rVV10", "program": "dft", "energy_above_hull_meV_per_atom": 0, "band_gap_eV": 5.1, "magnetic_order": "none"}, "notes_on_the_results": {"notes": ["The gap with spin–orbit coupling is HSE06's, less the 0.01 eV that the coupling takes from the gap in r²SCAN on this structure."]}, "run_times": {"this_property": ["HSE06 single point with band energies (36 atoms, 3×3×3 k-mesh, bands at 7 k-points): 44 s on 16 vCPUs (Intel Xeon).", "r²SCAN single point (36 atoms, 24 k-points): 16 s on 4 vCPUs (Intel Xeon).", "r²SCAN single point (36 atoms, 96 k-points): 15 s on 16 vCPUs (Intel Xeon).", "r²SCAN single point with band energies (36 atoms, 24 k-points, bands at 57 k-points): 25 s on 16 vCPUs (Intel Xeon).", "r²SCAN single point with band energies (36 atoms, 24 k-points, bands at 4 k-points): 17 s on 4 vCPUs (Intel Xeon).", "r²SCAN+SOC single point with band energies (36 atoms, 24 k-points, with a search for the band edges over many further k-points): 19 s on 16 vCPUs (Intel Xeon).", "Together these used 30 vCPU-minutes.", "Of these, the runs added for a study of the band edges with spin–orbit coupling (methods run: r²SCAN, r²SCAN+SOC) used 18 vCPU-minutes.", "A calculation may also rest on runs that weren't added for it."]}}